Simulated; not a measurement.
{"material": "amorphous Si₅₉Zn₂₃Y₁₁Na₇ oxide", "family": "silicate glasses and oxynitrides", "design": {"base": "Si", "second": "Zn", "second_percent": 23, "third": "Y", "third_percent": 11, "fourth": "Na", "fourth_percent": 7, "nitrogen": 0}, "nominal_atomic_percent": {"Na": 2.68, "O": 61.69, "Si": 22.61, "Y": 4.21, "Zn": 8.81}, "method": "One cell of this glass, which learned potentials quenched from the melt and DFT then relaxed. One cell's values scatter about the glass's. Springs kept the hot anions from pairing. So fast a quench leaves more disorder than a real glass has, and the composition may really crystallise or unmix. VASP then calculated the cells in r²SCAN+rVV10 at one k-point, without spin. A cell counts as relaxed if no force is over 0.15 eV/Å. A learned potential proposes how the ions follow a strain or a field, and directions in which it slides are pinned. That can leave one cell's modulus a fifth too high. The moduli are Voigt's averages, an upper bound. Neighbours are counted within 1.32 times the cation's usual distance to its three nearest anions, and their means are over the cations. The mean bond length averages each kind of bond's median. The formation energy is from the elements' crystals and molecules, whose runs had their own cutoff and k-meshes, with no correction. The electrons' responses are plain r²SCAN's. The spectrum is of independent electrons on a finer mesh, with the empty bands raised by HSE06's shift. Tauc's line is fitted where α is 30,000 to 200,000 per cm, and no gap is given where it ends well below the cells' lowest transitions. The index is at 633 nm, from ε∞ in a finite field, with that spectrum's dispersion.", "check_against_measurements": {"summary": "Against measurements on dense films and bulk glasses of oxides and oxynitrides, this method's mean error, and its root-mean-square error in a change, were: density 1% low and 5% (45 cases); Young's modulus 18% low and 21% (29 cases); index 1% high and 3% (34 cases); dielectric constant κ 3% low and 37% (76 cases); Tauc gap 13% low and 23% (31 cases, and 1 with no value). Over amorphous materials of all sorts, they were 1% high and 2% for 50 bond lengths, and 1% high and 13% for 53 coordination numbers. No formation energy or thermal conductivity was compared.", "properties": {"density": {"bar": "met", "least_change_taken_as_resolved": "12%"}, "Young's modulus": {"bar": "missed, with an error in a change of 21% (23% among films), against a bar of 11% and 64% for predicting no change", "least_change_taken_as_resolved": "26%"}, "refractive index": {"bar": "missed, with an error in a change of 4.1% among films, against a bar of 3.5% and 19% for predicting no change", "least_change_taken_as_resolved": "7%"}, "dielectric constant κ": {"bar": "missed, with an error in a change of 37% (45% among films), against a bar of 15% and 90% for predicting no change", "least_change_taken_as_resolved": "57%"}, "Tauc gap": {"bar": "missed, with an error in a change of 23%, against a bar of 9% and 39% for predicting no change", "least_change_taken_as_resolved": "26%"}, "mean bond length": {"bar": "missed, with an error in a change of 2.7% among films, against a bar of 2% and 22% for predicting no change", "least_change_taken_as_resolved": "4%"}, "mean coordination number": {"bar": "missed, with an error in a change of 13% (15% among films), against a bar of 10% and 69% for predicting no change", "least_change_taken_as_resolved": "17%"}}}, "atoms_in_the_cell": {"Na": 3, "O": 61, "Si": 22, "Y": 5, "Zn": 8}, "density_g_per_cm3": 3.245, "youngs_modulus_gpa": 71.246, "mean_coordination": 4.5, "mean_bond_length_angstrom": 1.913, "formation_energy_ev_per_atom": -2.825, "static_dielectric_constant": 7.235, "refractive_index": 1.625, "tauc_gap_ev": 5.168, "bulk_modulus_gpa": 43.108, "shear_modulus_gpa": 29.091, "electronic_dielectric_constant": 2.599, "hse06_gap_between_levels_at_gamma_ev": 4.991, "failures": [], "structure_from_the_learned_potential": {"cubic_cell_side_angstrom": 11.17, "positions_angstrom": {"Na": [[10.173, 1.787, 11.047], [0.048, 8.588, 2.518], [11.074, 5.732, 10.975]], "O": [[6.5, 6.144, 5.417], [3.399, 10.723, 1.575], [10.555, 2.959, 2.223], [3.769, 7.288, 5.91], [2.989, 7.378, 8.505], [7.87, 5.66, 7.666], [9.423, 7.228, 8.775], [7.204, 0.326, 0.701], [7.119, 10.743, 7.171], [5.541, 2.384, 1.01], [9.53, 9.714, 3.777], [7.209, 8.523, 4.082], [9.33, 8.004, 5.802], [1.411, 2.355, 3.825], [6.871, 2.613, 5.127], [9.925, 7.689, 0.696], [8.239, 2.581, 7.435], [7.624, 9.057, 10.758], [9.285, 4.722, 9.704], [1.711, 5.421, 1.884], [10.998, 0.451, 3.09], [9.381, 7.258, 3.278], [6.536, 4.564, 3.175], [0.779, 7.731, 9.957], [6.116, 11.027, 9.545], [1.601, 0.422, 9.5], [2.436, 4.71, 4.422], [3.382, 10.905, 4.377], [7.447, 7.106, 1.512], [10.745, 4.922, 7.058], [11.14, 5.083, 3.768], [0.518, 10.09, 5.166], [1.11, 1.539, 1.115], [5.951, 4.108, 7.014], [2.866, 6.555, 11.037], [4.292, 10.941, 7.563], [4.358, 8.926, 3.208], [3.148, 5.094, 7.361], [1.524, 7.242, 3.804], [10.61, 1.876, 8.662], [3.752, 1.887, 10.271], [7.463, 2.091, 2.67], [5.284, 3.845, 9.797], [5.583, 0.246, 2.778], [2.068, 9.458, 7.015], [10.69, 10.014, 7.819], [2.933, 9.175, 10.321], [3.153, 2.587, 5.903], [8.862, 10.999, 9.831], [9.48, 5.256, 1.696], [4.253, 6.007, 2.229], [3.64, 4.091, 0.67], [5.758, 1.741, 7.49], [7.286, 6.519, 10.172], [3.946, 2.714, 3.383], [9.752, 0.622, 5.529], [5.335, 7.937, 0.268], [5.344, 6.462, 7.834], [1.225, 0.727, 6.979], [1.801, 2.94, 8.359], [8.879, 3.895, 4.002]], "Si": [[0.539, 1.827, 2.567], [8.452, 5.987, 9.183], [2.778, 3.078, 4.382], [5.849, 0.118, 7.927], [6.425, 5.696, 6.909], [2.368, 7.682, 9.956], [8.758, 8.369, 4.362], [1.457, 5.665, 3.511], [9.059, 6.848, 1.756], [7.385, 3.323, 3.754], [3.16, 5.594, 1.127], [10.008, 4.308, 2.938], [4.219, 10.562, 3.016], [6.825, 2.762, 6.724], [7.419, 10.677, 10.484], [6.41, 1.235, 1.799], [0.725, 10.311, 6.797], [4.617, 3.043, 10.987], [1.017, 1.532, 8.449], [6.857, 7.66, 0.056], [10.407, 10.903, 4.414], [3.795, 6.595, 7.354]], "Y": [[2.672, 8.738, 4.894], [9.065, 0.452, 7.538], [4.037, 3.198, 8.142], [10.116, 8.87, 9.843], [5.854, 7.007, 3.571]], "Zn": [[4.848, 4.066, 2.542], [9.819, 6.536, 6.755], [9.754, 3.646, 8.14], [2.534, 0.819, 0.143], [3.328, 0.693, 6.029], [4.118, 9.214, 0.68], [2.878, 10.222, 8.698], [1.356, 4.56, 7.195]]}}, "structure_relaxed_by_dft": {"cubic_cell_side_angstrom": 11.041, "positions_angstrom": {"Na": [[9.999, 2.442, 10.867], [0.007, 8.605, 2.557], [0.011, 5.712, 10.936]], "O": [[6.705, 6.046, 5.377], [3.409, 10.724, 1.525], [10.392, 2.98, 2.199], [3.892, 7.212, 5.764], [3.196, 7.51, 8.425], [7.84, 5.375, 7.682], [9.262, 7.089, 8.724], [7.159, 0.214, 0.706], [6.991, 10.559, 7.038], [5.532, 2.295, 0.978], [9.275, 9.722, 3.754], [6.989, 8.493, 4.115], [9.153, 8.041, 5.823], [1.352, 2.362, 3.8], [6.751, 2.464, 5.025], [9.83, 7.646, 0.744], [8.081, 2.504, 7.357], [7.495, 8.848, 10.584], [9.318, 4.548, 9.685], [1.675, 5.294, 1.832], [10.88, 0.448, 2.963], [9.203, 7.255, 3.323], [6.443, 4.494, 3.167], [0.77, 7.518, 9.625], [6.0, 10.852, 9.436], [1.575, 0.378, 9.387], [2.449, 4.695, 4.371], [3.354, 10.799, 4.347], [7.293, 7.078, 1.554], [10.609, 4.912, 6.925], [11.008, 5.086, 3.773], [0.486, 9.97, 5.03], [1.137, 1.686, 1.042], [5.831, 4.036, 6.845], [2.772, 6.343, 10.805], [4.184, 10.702, 7.467], [4.262, 8.853, 3.036], [3.108, 5.164, 7.361], [1.541, 7.205, 3.686], [10.454, 1.831, 8.534], [3.754, 1.858, 10.059], [7.491, 2.076, 2.59], [5.346, 3.791, 9.653], [5.598, 0.259, 2.823], [2.004, 9.255, 6.894], [10.547, 9.868, 7.703], [2.748, 9.047, 10.378], [3.102, 2.603, 5.875], [8.736, 10.78, 9.649], [9.302, 5.242, 1.74], [4.189, 5.947, 2.184], [3.654, 3.987, 0.637], [5.602, 1.667, 7.381], [7.228, 6.254, 10.173], [3.892, 2.627, 3.348], [9.704, 0.745, 5.462], [5.172, 7.755, 0.118], [5.415, 6.415, 7.731], [1.236, 0.689, 6.876], [1.752, 2.925, 8.277], [8.775, 3.863, 4.063]], "Si": [[0.527, 1.858, 2.493], [8.41, 5.781, 9.181], [2.737, 3.051, 4.345], [5.726, 0.043, 7.82], [6.462, 5.569, 6.843], [2.349, 7.567, 9.81], [8.547, 8.372, 4.381], [1.456, 5.62, 3.448], [8.909, 6.838, 1.796], [7.315, 3.254, 3.72], [3.129, 5.477, 1.072], [9.866, 4.303, 2.969], [4.182, 10.524, 2.968], [6.681, 2.659, 6.614], [7.314, 10.467, 10.338], [6.422, 1.176, 1.78], [0.696, 10.154, 6.668], [4.651, 2.965, 10.812], [0.991, 1.496, 8.348], [6.71, 7.48, 0.048], [10.263, 10.857, 4.324], [3.87, 6.606, 7.264]], "Y": [[2.673, 8.653, 4.808], [8.927, 0.397, 7.437], [3.971, 3.203, 8.049], [10.016, 8.758, 9.722], [5.737, 6.883, 3.654]], "Zn": [[4.796, 3.965, 2.475], [9.672, 6.53, 6.704], [9.634, 3.579, 7.932], [2.518, 0.822, 0.11], [3.25, 0.695, 6.009], [4.024, 9.001, 0.832], [2.816, 9.993, 8.642], [1.341, 4.556, 7.13]]}}, "run_times": ["melt and quench on the learned potential PET-MAD-S 1.6 (with VASP's single points, to correct its pressure), 6 runs (99 to 104 atoms): 3,799 to 11,178 s each on 4 vCPUs (AMD EPYC, Intel Xeon).", "r²SCAN+rVV10 relaxation in VASP, 6 runs (99 to 104 atoms): 530 to 2,215 s each on 16 vCPUs (AMD EPYC, Intel Xeon).", "r²SCAN response to a field in VASP, 4 runs (99 to 101 atoms): 1,689 to 2,346 s each on 16 vCPUs (AMD EPYC, Intel Xeon).", "r²SCAN+rVV10 force constants in VASP, 4 runs (99 to 101 atoms): 1,335 to 1,769 s each on 16 vCPUs (AMD EPYC).", "r²SCAN+rVV10 elastic constants in VASP, 6 runs (99 to 104 atoms): 1,682 to 2,975 s each on 16 vCPUs (AMD EPYC, Intel Xeon).", "HSE06 levels in VASP, 4 runs (99 to 101 atoms): 178 to 464 s each on 16 vCPUs (AMD EPYC).", "r²SCAN optical spectrum in VASP, 4 runs (99 to 101 atoms): 483 to 1,091 s each on 16 vCPUs (AMD EPYC, Intel Xeon).", "r²SCAN response to a field in VASP (again, by damped steps, as the Born charges had missed their sum rule) (101 atoms): 1,576 s on 16 vCPUs (Intel Xeon)."]}